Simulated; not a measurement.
{"formula": "Ca2Zn2Sn3", "space_group": "Cmcm", "property": "optical response and colour of a metal", "method": {"name": "r²SCAN", "program": "dft", "known_error": "In our tests on 21 metals, its reflectance near 633 nm missed the measured one by 4 percentage points in the median, but by 19 to 28 in copper, TiN and AuAl₂, and in an earlier test by 38 in VN."}, "notes": ["The spectrum is that of independent particles, without local fields or spin–orbit coupling. The free electrons' damping isn't calculated, but taken as 0.1 eV. The transitions between bands are smeared by 0.1 eV, and their lifetimes, which would smooth peaks and dips, are left out.", "A reflectance is a flat surface's at normal incidence, and the colour is that of its mirror reflection in daylight. They and ε are means over polarisations. The film is free-standing and has that mean ε, and the sunlight is AM1.5G. The sphere is far smaller than the wavelength, and a value for a range is a mean over photon energy.", "The lowest plasmon is taken as the first energy at which ε₁ rises through zero with an ε₂ under 2, or under 5 if that zero is sharp. The strongest peak of energy loss can lie far higher. Over 8 eV ε₁ often grazes zero, so the plasmon can be many eV wide, and another zero could have counted. Its energy hasn't been tested against measurement.", "The remaining notes are on the crystal's structure and ground state.", "r²SCAN puts grey tin, the reference for Sn, about 0.1 eV per atom too far below white tin, the metal (against the real difference in Mehl et al., arXiv:2010.07168). So a metal's formation energy can be about 0.1 eV too high for each Sn atom, as our fit to measured intermetallics also finds, with a wide scatter. That changes its energy above the hull only where elemental Sn is a competing phase."], "structure": {"cell": {"a": 4.82, "b": 20.297, "c": 7.121}, "sites": [["Ca", "4c", 0, 0.0427, 0.25], ["Ca", "4c", 0, 0.8435, 0.25], ["Zn", "8f", 0, 0.3043, 0.5632], ["Sn", "4c", 0, 0.2223, 0.25], ["Sn", "8f", 0, 0.4313, 0.0513]], "relaxed_in": "r²SCAN", "starting_structure": "a guess, made by putting other elements into a known structure and scaling its cell"}, "values": {"unscreened_plasma_energy_of_free_electrons_eV": 3.13, "least_unscreened_plasma_energy_over_polarisations_eV": 1.98, "polarisation_of_plasmon_and_onset": "along a", "lowest_plasmon_eV": 12.86, "interband_onset_eV": null, "reflectance_percent": {"450 nm": 58, "550 nm": 59, "633 nm": 59, "650 nm": 58}, "permittivity_at_633_nm": {"ε1": 1.3, "ε2": 30}, "interband_ε2": {"0.5 eV": 38, "0.75 eV": 26, "1 eV": 27, "1.25 eV": 25, "1.5 eV": 28, "2 eV": 29, "3 eV": 16, "5 eV": 5.0}, "colour_CIELAB": {"L*": 81, "a*": 0, "b*": 1, "C*": 1}, "sunlight_absorbed_by_an_opaque_piece_percent": 41, "daylight_through_a_10_nm_film_percent": 18, "width_of_hyperbolic_range_eV": 0.0, "absorption_of_a_small_sphere_in_water_um2_per_um3": {"400 to 700 nm": 13, "700 to 1350 nm": 4.6}, "mean_interband_ε2_from_800_to_2500_nm": 27}, "ground_state": {"method": "r²SCAN", "program": "dft", "energy_above_hull_meV_per_atom": 81, "magnetic_order": "none"}, "notes_on_the_results": {"notes": ["The free electrons' plasma energy is 3.13 eV (4.1 along a, 2.9 along b and 2.0 along c). The plasmon is given for light polarised along a, where the crystal conducts best. That polarisation's ε₁ first rises through zero at 1.79 eV, but with an ε₂ of 17 that is too damped to count as a plasmon. The lowest zero that is sharp, or has little loss, is the plasmon at 12.86 eV.", "For light polarised along a, the ε₂ of the transitions between bands is already over 1 at 0.3 eV, the lowest energy that is looked at, so no onset is given. A clear window, in which it stays under 1 just above the plasmon, is looked for only where the plasmon lies under 5 eV.", "At 633 nm, by axis, ε is 0.35 + 17i along a, −6.6 + 34i along b and 10 + 38i along c. Depending on the polarisation, it reflects 51% along a, 65% along b and 60% along c, a contrast of 14 points.", "The absorption of a small sphere of it in water has no strong, clear peak between 0.5 and 5 eV, but rises to 105 μm² per μm³ by 5 eV. The sphere's plasmon needs ε₁ near −3.5 and a small ε₂.", "From 0.38 eV to 2.52 eV, ε₁ is negative for one polarisation and positive for another. But to count as hyperbolic it has to be larger in size than ε₂ in both, and no such range is 0.05 eV wide. Within that stretch it comes nearest at 0.88 eV, where ε is −20 + 23i along a, 19 + 43i along b and 15 + 17i along c."]}, "run_times": {"this_property": ["r²SCAN single point with independent-particle optics (14 atoms, 162 k-points, 204 bands, k·p interpolation between the k-points): 4.2 min on 4 vCPUs (AMD EPYC)."]}}